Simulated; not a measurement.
{"formula": "ThPu2Se3", "space_group": "C2/m", "property": "band gap", "method": {"name": "HSE06, without phonons or spin–orbit coupling", "program": "dft", "known_error": "In our tests HSE06 left no gap in two magnets that are measured to have one of about 1 eV or more."}, "notes": ["The calculation keeps the crystal's symmetry, so it could miss a gap that needs orbitals or charges to order, or atoms to pair.", "The remaining notes are on the crystal's structure and ground state.", "A partly filled 5f shell has several states in r²SCAN, and a calculation can end in one that is up to 0.1 eV per atom above the lowest, with another gap and another ranking of the magnetic orders. In our tests, r²SCAN's volumes for metals with moments on plutonium ran from 6% too small to 10% too large. An order of the 5f electrons can distort a crystal far more here than it really does: in our tests it strained a cubic one by 3.5%.", "The ground state's moments on plutonium are the spins alone, without the orbital moments that spin–orbit coupling brings. The real moments on plutonium, and their order, may be quite different, and in many such metals they vanish.", "DFT can miss strong correlation in the 5f bands of plutonium, so the real states at the Fermi level may be quite different.", "r²SCAN+rVV10 can give a metal moments that are too large, or that the real one lacks, and can choose the wrong order."], "caution": "Some of these results are doubtful; see the notes after them.", "structure": {"cell": {"a": 7.405, "b": 4.062, "c": 10.107, "beta": 92.01}, "sites": [["Th", "2a", 0, 0, 0], ["Pu", "4i", 0.3327, 0, 0.6638], ["Se", "2c", 0, 0, 0.5], ["Se", "4i", 0.333, 0, 0.1723]], "relaxed_in": "r²SCAN+rVV10", "starting_structure": "a guess, made by putting other elements into another crystal's structure, and relaxing or resizing it with learned potentials"}, "values": {"band_gap_eV": 0.0}, "ground_state": {"method": "r²SCAN+rVV10", "program": "dft", "energy_above_hull_meV_per_atom": 10, "band_gap_eV": 0.0, "band_gap_with_spin_orbit_eV": 0.0, "magnetic_order": "antiferromagnetic"}, "notes_on_the_results": {"notes": ["HSE06's state is the lower of two that were found with the d or f orbitals filled differently, by 8 meV per atom.", "The remaining notes are on the crystal's structure and ground state.", "The crystal's relaxation began in space group P-3m1 with 6 atoms in the primitive cell, and didn't keep that symmetry.", "The pattern of the opposed spins is in doubt, since the order that was lowest in rougher runs seems to lack a change of structure by which the ground state gained."]}, "run_times": {"this_property": ["HSE06 single point with band energies (12 atoms, 72 k-points, bands at 14 k-points, spin-polarised): 38 min on 16 vCPUs (Intel Xeon).", "HSE06 single point with band energies (12 atoms, 72 k-points, bands at 14 k-points, spin-polarised): 17 min on 32 vCPUs (AMD EPYC).", "PBEsol+U single point, with its SCF unconverged (12 atoms, 8 k-points, spin-polarised): 62 s on 4 vCPUs (Intel Xeon).", "PBEsol+U single point, 3 runs (12 atoms, 8 k-points, spin-polarised): 18 s to 2.8 min each on 4 vCPUs (Intel Xeon), summing to 4.3 min.", "PBEsol+U search for the lowest filling of the orbitals (12 atoms, 8 k-points, spin-polarised, light settings): 3.5 min on 4 vCPUs (Intel Xeon).", "Together these used 20 vCPU-hours."]}}